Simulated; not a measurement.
{"series": "Core levels after adsorption of C4F8 on monoclinic ZrO₂(-111)", "what_changes": "how the surface is ended", "about": "These values are gathered from the members' own records, and the series may have further members that aren't given here. A pair of members is compared in the methods that have both. The methods disagree on it if two put it in opposite orders, each by more than any stated margin, and it's otherwise too close to tell if one is within that margin. Signs are counted likewise. A percentage is null where the mean size is within the margin. Agreement between methods doesn't show that they're right.", "quantities": [{"quantity": "F 1s binding energy from the clean face's vacuum level, in eV", "methods_and_checks": ["Plane-wave PAW DFT in VASP 6.6.1, as the difference of total energies with and without a core hole, corrected on a surface for the hole's periodic images. Each functional takes the same structure, which r²SCAN+rVV10 in our DFT code relaxed, mostly from a learned potential's proposal. Each element's binding energies are tied to one measured line, so the functionals' agreement on their size shows little, and it's their changes between members that test them. The runs have a frozen core, and on our test molecules r²SCAN's 2p shifts of Al, Si, P and S were on average 6 to 7% larger than all-electron PySCF's, by up to 0.6 eV, and some metals' were off by as large a share or more. A small shift whose initial- and final-state parts nearly cancel can be off by a larger one. A member with unlike atoms of an element gives the sort that its note names. Unless the quantity names an element, that atom can be of another element from one member to the next, as the one that binds comes first. Outside metals each face has its own zero, its vacuum level, so a change of binding energy between faces includes that of their potentials, and spectra wouldn't show it as it stands. Members can differ in their site and coverage, and their own records have the known errors."], "members": [{"member": "bare monoclinic ZrO₂(-111)", "note": "1s of F in C4F8, bonded to C, and to Zr of the surface; its sort is unchecked against measurements", "r²SCAN": 694.14, "HSE06": 694.19, "PBEsol": 694.01}, {"member": "hydroxylated monoclinic ZrO₂(-111), with 4.5 bridging OH per nm²", "note": "1s of F in C4F8, bonded to C, and to Zr of the surface; its sort is unchecked against measurements", "r²SCAN": 693.95, "HSE06": 694.0, "PBEsol": 693.81}], "agreement": {"margin": 0.1, "all methods": {"on_each_member's_sign": {"agree": 2, "disagree": 0}, "on_each_pair's_order": {"agree": 1, "disagree": 0}}, "HSE06 against r²SCAN": {"on_each_member's_sign": {"agree": 2, "disagree": 0}, "on_each_pair's_order": {"agree": 1, "disagree": 0}, "mean_difference": 0.05, "mean_absolute_difference_as_percent_of_the_mean_size": 0.0, "mean_absolute_difference_in_changes_between_members_as_percent_of_their_mean_size": 0.0}, "PBEsol against r²SCAN": {"on_each_member's_sign": {"agree": 2, "disagree": 0}, "on_each_pair's_order": {"agree": 1, "disagree": 0}, "mean_difference": -0.135, "mean_absolute_difference_as_percent_of_the_mean_size": 0.0, "mean_absolute_difference_in_changes_between_members_as_percent_of_their_mean_size": 5.3}}}, {"quantity": "shift from free C4F8's F bonded to C, in eV", "methods_and_checks": ["Plane-wave PAW DFT in VASP 6.6.1, as the difference of total energies with and without a core hole, corrected on a surface for the hole's periodic images. Each functional takes the same structure, which r²SCAN+rVV10 in our DFT code relaxed, mostly from a learned potential's proposal. Each element's binding energies are tied to one measured line, so the functionals' agreement on their size shows little, and it's their changes between members that test them. The runs have a frozen core, and on our test molecules r²SCAN's 2p shifts of Al, Si, P and S were on average 6 to 7% larger than all-electron PySCF's, by up to 0.6 eV, and some metals' were off by as large a share or more. A small shift whose initial- and final-state parts nearly cancel can be off by a larger one. A member with unlike atoms of an element gives the sort that its note names. Unless the quantity names an element, that atom can be of another element from one member to the next, as the one that binds comes first. Outside metals each face has its own zero, its vacuum level, so a change of binding energy between faces includes that of their potentials, and spectra wouldn't show it as it stands. Members can differ in their site and coverage, and their own records have the known errors."], "members": [{"member": "bare monoclinic ZrO₂(-111)", "note": "1s of F in C4F8, bonded to C, and to Zr of the surface; counted from free C4F8's F bonded to C; its sort is unchecked against measurements", "r²SCAN": -0.59, "HSE06": -0.57, "PBEsol": -0.68}, {"member": "hydroxylated monoclinic ZrO₂(-111), with 4.5 bridging OH per nm²", "note": "1s of F in C4F8, bonded to C, and to Zr of the surface; counted from free C4F8's F bonded to C; its sort is unchecked against measurements", "r²SCAN": -0.78, "HSE06": -0.77, "PBEsol": -0.88}], "agreement": {"margin": 0.1, "all methods": {"on_each_member's_sign": {"agree": 2, "disagree": 0}, "on_each_pair's_order": {"agree": 1, "disagree": 0}}, "HSE06 against r²SCAN": {"on_each_member's_sign": {"agree": 2, "disagree": 0}, "on_each_pair's_order": {"agree": 1, "disagree": 0}, "mean_difference": 0.015, "mean_absolute_difference_as_percent_of_the_mean_size": 2.2, "mean_absolute_difference_in_changes_between_members_as_percent_of_their_mean_size": 5.3}, "PBEsol against r²SCAN": {"on_each_member's_sign": {"agree": 2, "disagree": 0}, "on_each_pair's_order": {"agree": 1, "disagree": 0}, "mean_difference": -0.095, "mean_absolute_difference_as_percent_of_the_mean_size": 13.9, "mean_absolute_difference_in_changes_between_members_as_percent_of_their_mean_size": 5.3}}}, {"quantity": "C 1s binding energy from the clean face's vacuum level, in eV", "methods_and_checks": ["Plane-wave PAW DFT in VASP 6.6.1, as the difference of total energies with and without a core hole, corrected on a surface for the hole's periodic images. Each functional takes the same structure, which r²SCAN+rVV10 in our DFT code relaxed, mostly from a learned potential's proposal. Each element's binding energies are tied to one measured line, so the functionals' agreement on their size shows little, and it's their changes between members that test them. The runs have a frozen core, and on our test molecules r²SCAN's 2p shifts of Al, Si, P and S were on average 6 to 7% larger than all-electron PySCF's, by up to 0.6 eV, and some metals' were off by as large a share or more. A small shift whose initial- and final-state parts nearly cancel can be off by a larger one. A member with unlike atoms of an element gives the sort that its note names. Unless the quantity names an element, that atom can be of another element from one member to the next, as the one that binds comes first. Outside metals each face has its own zero, its vacuum level, so a change of binding energy between faces includes that of their potentials, and spectra wouldn't show it as it stands. Members can differ in their site and coverage, and their own records have the known errors."], "members": [{"member": "bare monoclinic ZrO₂(-111)", "note": "1s of C in C4F8, bonded to 2 F and 2 C; its sort is unchecked against measurements", "r²SCAN": 296.7, "HSE06": 296.97, "PBEsol": 296.52}, {"member": "hydroxylated monoclinic ZrO₂(-111), with 4.5 bridging OH per nm²", "note": "1s of C in C4F8, bonded to 2 F and 2 C; its sort is unchecked against measurements", "r²SCAN": 296.52, "HSE06": 296.8, "PBEsol": 296.34}], "agreement": {"margin": 0.1, "all methods": {"on_each_member's_sign": {"agree": 2, "disagree": 0}, "on_each_pair's_order": {"agree": 1, "disagree": 0}}, "HSE06 against r²SCAN": {"on_each_member's_sign": {"agree": 2, "disagree": 0}, "on_each_pair's_order": {"agree": 1, "disagree": 0}, "mean_difference": 0.275, "mean_absolute_difference_as_percent_of_the_mean_size": 0.1, "mean_absolute_difference_in_changes_between_members_as_percent_of_their_mean_size": 5.6}, "PBEsol against r²SCAN": {"on_each_member's_sign": {"agree": 2, "disagree": 0}, "on_each_pair's_order": {"agree": 1, "disagree": 0}, "mean_difference": -0.18, "mean_absolute_difference_as_percent_of_the_mean_size": 0.1, "mean_absolute_difference_in_changes_between_members_as_percent_of_their_mean_size": 0.0}}}, {"quantity": "shift from free C4F8's C bonded to 2 F and 2 C, in eV", "methods_and_checks": ["Plane-wave PAW DFT in VASP 6.6.1, as the difference of total energies with and without a core hole, corrected on a surface for the hole's periodic images. Each functional takes the same structure, which r²SCAN+rVV10 in our DFT code relaxed, mostly from a learned potential's proposal. Each element's binding energies are tied to one measured line, so the functionals' agreement on their size shows little, and it's their changes between members that test them. The runs have a frozen core, and on our test molecules r²SCAN's 2p shifts of Al, Si, P and S were on average 6 to 7% larger than all-electron PySCF's, by up to 0.6 eV, and some metals' were off by as large a share or more. A small shift whose initial- and final-state parts nearly cancel can be off by a larger one. A member with unlike atoms of an element gives the sort that its note names. Unless the quantity names an element, that atom can be of another element from one member to the next, as the one that binds comes first. Outside metals each face has its own zero, its vacuum level, so a change of binding energy between faces includes that of their potentials, and spectra wouldn't show it as it stands. Members can differ in their site and coverage, and their own records have the known errors."], "members": [{"member": "bare monoclinic ZrO₂(-111)", "note": "1s of C in C4F8, bonded to 2 F and 2 C; counted from free C4F8's C bonded to 2 F and 2 C; its sort is unchecked against measurements", "r²SCAN": -0.4, "HSE06": -0.37, "PBEsol": -0.46}, {"member": "hydroxylated monoclinic ZrO₂(-111), with 4.5 bridging OH per nm²", "note": "1s of C in C4F8, bonded to 2 F and 2 C; counted from free C4F8's C bonded to 2 F and 2 C; its sort is unchecked against measurements", "r²SCAN": -0.57, "HSE06": -0.55, "PBEsol": -0.63}], "agreement": {"margin": 0.1, "all methods": {"on_each_member's_sign": {"agree": 2, "disagree": 0}, "on_each_pair's_order": {"agree": 1, "disagree": 0}}, "HSE06 against r²SCAN": {"on_each_member's_sign": {"agree": 2, "disagree": 0}, "on_each_pair's_order": {"agree": 1, "disagree": 0}, "mean_difference": 0.025, "mean_absolute_difference_as_percent_of_the_mean_size": 5.2, "mean_absolute_difference_in_changes_between_members_as_percent_of_their_mean_size": 5.9}, "PBEsol against r²SCAN": {"on_each_member's_sign": {"agree": 2, "disagree": 0}, "on_each_pair's_order": {"agree": 1, "disagree": 0}, "mean_difference": -0.06, "mean_absolute_difference_as_percent_of_the_mean_size": 12.4, "mean_absolute_difference_in_changes_between_members_as_percent_of_their_mean_size": 0.0}}}, {"quantity": "shift from the substrate's own line, of a surface atom that the species has changed, in eV", "methods_and_checks": ["Plane-wave PAW DFT in VASP 6.6.1, as the difference of total energies with and without a core hole, corrected on a surface for the hole's periodic images. Each functional takes the same structure, which r²SCAN+rVV10 in our DFT code relaxed, mostly from a learned potential's proposal. Each element's binding energies are tied to one measured line, so the functionals' agreement on their size shows little, and it's their changes between members that test them. The runs have a frozen core, and on our test molecules r²SCAN's 2p shifts of Al, Si, P and S were on average 6 to 7% larger than all-electron PySCF's, by up to 0.6 eV, and some metals' were off by as large a share or more. A small shift whose initial- and final-state parts nearly cancel can be off by a larger one. A member with unlike atoms of an element gives the sort that its note names. Unless the quantity names an element, that atom can be of another element from one member to the next, as the one that binds comes first. Outside metals each face has its own zero, its vacuum level, so a change of binding energy between faces includes that of their potentials, and spectra wouldn't show it as it stands. Members can differ in their site and coverage, and their own records have the known errors."], "members": [{"member": "bare monoclinic ZrO₂(-111)", "note": "3d5/2 of surface Zr bonded to 6 O, and to F of the species; its sort is unchecked against measurements", "r²SCAN": -0.04, "HSE06": -0.04, "PBEsol": -0.04}, {"member": "hydroxylated monoclinic ZrO₂(-111), with 4.5 bridging OH per nm²", "note": "3d5/2 of surface Zr bonded to 6 O, and to F of the species; its sort is unchecked against measurements", "r²SCAN": -0.23, "HSE06": -0.23, "PBEsol": -0.2}], "agreement": {"margin": 0.1, "all methods": {"on_each_member's_sign": {"agree": 1, "disagree": 0, "too_close_to_tell": 1}, "on_each_pair's_order": {"agree": 1, "disagree": 0}}, "HSE06 against r²SCAN": {"on_each_member's_sign": {"agree": 1, "disagree": 0, "too_close_to_tell": 1}, "on_each_pair's_order": {"agree": 1, "disagree": 0}, "mean_difference": 0.0, "mean_absolute_difference_as_percent_of_the_mean_size": 0.0, "mean_absolute_difference_in_changes_between_members_as_percent_of_their_mean_size": 0.0}, "PBEsol against r²SCAN": {"on_each_member's_sign": {"agree": 1, "disagree": 0, "too_close_to_tell": 1}, "on_each_pair's_order": {"agree": 1, "disagree": 0}, "mean_difference": 0.015, "mean_absolute_difference_as_percent_of_the_mean_size": 11.1, "mean_absolute_difference_in_changes_between_members_as_percent_of_their_mean_size": 15.8}}}]}